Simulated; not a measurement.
{"formula": "FeVSe2", "space_group": "P-4m2", "property": "optical response and colour of a metal", "method": {"name": "r²SCAN+rVV10", "program": "dft", "known_error": "In our tests on 21 metals, its reflectance near 633 nm missed the measured one by 4 percentage points in the median, but by 19 to 28 in copper, TiN and AuAl₂, and in an earlier test by 38 in VN."}, "notes": ["The spectrum is that of independent particles, without local fields or spin–orbit coupling. The free electrons' damping isn't calculated, but taken as 0.1 eV. The transitions between bands are smeared by 0.1 eV, and their lifetimes, which would smooth peaks and dips, are left out.", "A reflectance is a flat surface's at normal incidence, and the colour is that of its mirror reflection in daylight. They and ε are means over polarisations. The film is free-standing and has that mean ε, and the sunlight is AM1.5G. The sphere is far smaller than the wavelength, and a value for a range is a mean over photon energy. The dip is the lowest clear local minimum from 390 to 750 nm, and its place is only rough.", "These are the figures of the magnetic order that is given, and can change much with that order. The plasma energy and colour can be far off if the moments are false. Local fields would change ε most for light polarised perpendicular to its layers.", "The lowest plasmon is taken as the first energy at which ε₁ rises through zero with an ε₂ under 2, or under 5 if that zero is sharp. The strongest peak of energy loss can lie far higher. Over 8 eV ε₁ often grazes zero, so the plasmon can be many eV wide, and another zero could have counted. Its energy hasn't been tested against measurement.", "The remaining notes are on the crystal's structure and ground state.", "Without a U, r²SCAN+rVV10 can turn an insulating sulfide or selenide with moments into a metal, as r²SCAN did GaV₄S₈ in our tests, though most such metals had no gap in HSE06 either.", "r²SCAN+rVV10 can give a metal moments that are too large, or that the real one lacks, and can choose the wrong order.", "r²SCAN puts the magnetic metals Cr, Fe and Co too low in energy beside many of their compounds, so this crystal's energy above the hull may be too high."], "caution": "The crystal's structure or ground state is in some doubt; see the notes after the results.", "structure": {"cell": {"a": 3.73, "c": 5.943}, "sites": [["Fe", "1a", 0, 0, 0], ["V", "1b", 0.5, 0.5, 0], ["Se", "2g", 0, 0.5, 0.2695]], "relaxed_in": "r²SCAN+rVV10", "starting_structure": "a calculated one from the Alexandria database"}, "values": {"unscreened_plasma_energy_of_free_electrons_eV": 1.57, "least_unscreened_plasma_energy_over_polarisations_eV": 0.3, "polarisation_of_plasmon_and_onset": "across c", "lowest_plasmon_eV": 19.25, "interband_onset_eV": null, "reflectance_percent": {"450 nm": 38, "550 nm": 34, "633 nm": 30, "650 nm": 30}, "permittivity_at_633_nm": {"ε1": 8.3, "ε2": 5.1}, "dip_in_reflectance": {"wavelength_nm": 640, "reflectance_percent": 30}, "interband_ε2": {"0.5 eV": 7.8, "0.75 eV": 5.5, "1 eV": 7.0, "1.25 eV": 6.5, "1.5 eV": 8.0, "2 eV": 5.1, "3 eV": 11, "5 eV": 5.8}, "colour_CIELAB": {"L*": 65, "a*": -3, "b*": -5, "C*": 6}, "sunlight_absorbed_by_an_opaque_piece_percent": 66, "daylight_through_a_10_nm_film_percent": 46, "width_of_hyperbolic_range_eV": 0.0, "absorption_of_a_small_sphere_in_water_um2_per_um3": {"400 to 700 nm": 9.8, "700 to 1350 nm": 4.0}, "mean_interband_ε2_from_800_to_2500_nm": 7.1}, "ground_state": {"method": "r²SCAN+rVV10", "program": "dft", "energy_above_hull_meV_per_atom": 126, "magnetic_order": "ferrimagnetic", "kind_of_order_is_decided_in_this_method": false}, "notes_on_the_results": {"notes": ["The free electrons' plasma energy is 1.57 eV (1.9 across c and 0.3 along c). The plasmon is given for light polarised across c, where the crystal conducts best. That polarisation's ε₁ first rises through zero at 0.43 eV, but with an ε₂ of 14 that is too damped to count as a plasmon. The lowest zero that is sharp, or has little loss, is the plasmon at 19.25 eV.", "Up to 8 eV, the mean ε₂ of the transitions between bands has local peaks of 8.1 at 1.5 eV, 12 at 2.9 eV and 8.4 at 5.3 eV. For light polarised across c, the ε₂ of the transitions between bands is already over 1 at 0.3 eV, the lowest energy that is looked at, so no onset is given. A clear window, in which it stays under 1 just above the plasmon, is looked for only where the plasmon lies under 5 eV.", "At 633 nm, depending on the polarisation, it reflects 31% across c and 27% along c, a contrast of 5 points by the unrounded values.", "Between 0.5 and 5 eV, a small sphere of it in water absorbs with its most prominent peak at 4.36 eV, where its cross-section for each volume is 43 μm² per μm³ and ε is 0.03 + 5.9i for the polarisation that absorbs most. The sphere's plasmon needs ε₁ near −3.5 and a small ε₂.", "From 3.68 eV to 3.82 eV, ε₁ is negative for one polarisation and positive for another, and that is the widest of several such stretches. But to count as hyperbolic it has to be larger in size than ε₂ in both, and no such range is 0.05 eV wide. Within that stretch it comes nearest at 3.76 eV, where ε is −0.48 + 8.1i across c and 7.4 + 3.7i along c.", "The remaining notes are on the crystal's structure and ground state.", "The magnetic order is undecided, since the lowest states are too close to rank with confidence."]}, "run_times": {"this_property": ["r²SCAN+rVV10 single point with independent-particle optics (4 atoms, 2,592 k-points, 35 empty bands, spin-polarised): 9.6 min on 16 vCPUs (AMD EPYC)."]}}